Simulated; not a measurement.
{"subject": "A step of wet etching: the Ge–Si bond of GeH(SiH₃)₂–SiH₃, attacked in water by OH⁻ with N(CH₃)₄⁺, with 3 further water molecules", "context": "The cluster is a free molecule that stands for one site of SiGe, with no lattice to hold it. The etchant is met in concentrated TMAH. Clusters and etchants are crossed systematically, so this needn't be a workable etch, and one step's rate isn't a film's etch rate.", "cluster_smiles": "[SiH3][GeH:1]([SiH3])[SiH3:2]", "etchant_smiles": "[OH-:3].C[N+](C)(C)C", "numbered_atoms": "1 is the centre, 2 leaves it, and 3 or an atom like it attacks. Protons on N, O, S and halogens are free to move, so the names are of the starting forms.", "total_charge": 0, "method": {"search": "A learned potential (OrbMol-v2), with a correction for the solvent that we fitted to DFT, searched at random for the complexes, intermediates and saddles, with protons passing directly or by way of the other molecules. It kept only paths on which the named etchant breaks the named bond, though a water may bind the centre too, and which leave the cluster's other bonds whole. So an attack by another of the molecules, on another bond or on a capping group may be faster. Most of that search ran on a quicker network that we taught to copy the potential, which then refined the lowest. All structures are closed shells, so no path by way of radicals, or of the solid's own electrons and holes, was searched.", "structures_and_vibrations": "B3LYP-D4 in PySCF, in a C-PCM continuum of water with SMD's radii (but at least 2 Å for metals), then converged the lowest candidates, followed each saddle downhill to both its ends by relaxations in short steps, and gave the vibrations, by differences of its forces. Its basis is def2-SVP on H to F, and def2-TZVP on heavier atoms without the main groups' f functions, with diffuse functions on N, chalcogens and halogens. Every structure, vibration and energy here is from DFT or beyond. ", "energies": "Final energies are single points by PySCF, in the def2-TZVPD basis with density fitting, in SMD's continuum of water at 25 °C, with SMD18's radii for Br and I and at least 2 Å for each metal. Elements past Kr have def2's scalar-relativistic core potentials, and there is no other relativity, no spin–orbit coupling and no counterpoise correction. The second continuum is C-PCM, with 1.2 times the van der Waals radii (1.32 Å for H, and at least 2.4 Å for metals) and no surface tensions. The values in a vacuum are on the same structures. There most ions with two or more negative charges don't bind their last electrons, which only the basis holds in. CCSD(T) is a composite estimate of its basis limit in a vacuum, with ωB97M-V's solvation energy added: Hartree–Fock in quadruple zeta, MP2's correlation extrapolated from triple and quadruple zeta (both by PySCF), and Psi4's DLPNO-CCSD(T) less its local MP2 in triple zeta, with its normal cut-offs, but for a tight one on pairs and looser ones on triples. The bases are jun-cc-pV(n+d)Z for H, B to F and Al to Cl, cc-pwCVnZ for the d block, and aug-cc-pwCVnZ less its highest diffuse shell for the heavier p block, with core potentials from Cu on. The d block's outer cores and the heavier p block's d shells are correlated, and other cores are frozen. On 14 small reactions of ours, the local approximation was 0.014 eV (0.6% of their mean size) from canonical CCSD(T) on average, and at most 0.04 eV (3%), and bound every complex a little too weakly.", "charges_and_bond_orders": "Charges, Wiberg's bond orders (both in intrinsic atomic orbitals) and frontier levels are ωB97M-V's in SMD. Atoms are numbered by their lines in that point's own structure, and angles are in degrees.", "free_energies": "A free energy adds to each method's energy the zero-point and thermal terms of a rigid rotor and harmonic oscillator, with Grimme's free-rotor entropy for soft modes, at 1 mol/L. Each state is the lowest arrangement that was found for it, with no symmetry number or entropy of conformers, so values are for one bond. Changes of conformer and of hydrogen bonds, the moves of protons away from an intermediate's centre or within the reactants' and products' complexes, and a metal's uptake of water are all taken to be fast.", "barriers_and_rates": "The barrier is the largest rise in free energy along the path, from the separate reactants, their complex, or any intermediate that is reached before that rise's top. B3LYP-D4, with estimated thermal terms, judges which minima off the path are so reached. But where such a minimum seemed deep enough to raise the barrier, and its way in lay within about 30 kJ/mol of that top, ωB97M-V at 25 °C settles it for all methods. Every method's barrier is along the path that is lowest by ωB97M-V, which needn't be its own lowest. Rates are Eyring's, with no tunnelling or recrossing. The continuum is that of pure water at 25 °C at every temperature, which is a rough stand-in for a hot or concentrated bath, and its own entropy is counted in the energy. Bringing molecules together costs a gas's entropy here, so a barrier from the separate reactants probably grows too fast with temperature, by roughly 15 kJ/mol in 100 K, and these rates give no reliable activation energy."}, "known_errors": "These calculations missed their check against measurements, in every method. On 31 measured rates of molecules in water, ωB97M-V's barriers are 13 kJ/mol (17%) off on average, which is over a hundredfold in rate. It orders 49 of 53 clearly different pairs of molecules' rates rightly, but its differences are about as far off as the measured ones are large. Against 19 etch rates of Si, Ge and their compounds, each taken as one site's barrier, it's 27 kJ/mol (30%) off, and orders only 16 of 21 clear pairs rightly, so it doesn't predict selectivities. Its 22 activation energies are 30 kJ/mol (51%) too low on average. No molecule tested an oxidation, fluoride's attack on Si, or any bond of Si or Ge but Si–O, and nothing tested HfO₂, ZrO₂, a low-k film or any III–V compound but AlN. For bonds of Ge, ωB97M-V rightly makes SiGe slower than Si in TMAH, but with a barrier 40 kJ/mol (46%) too high. That of Ge in H₂O₂ is 57 (83%) too high, which wrongly makes it slower than Si there, though it really etches far faster. Water's own path also runs in such a bath, so a barrier above water's doesn't mean that this etchant slows the step. In our own tests, three new searches in place of the one, with an earlier and less thorough way of following them up, moved 102 barriers by 4 kJ/mol (6%) on average, 13 of them by over 10, and by at most 26. Converging and vibrating the structures again in a triple-zeta basis on every atom moved 21 smaller cases' barriers by 1.2 kJ/mol (1.4%) on average, and by at most 4. The forces leave out the grid's response. Adding it, on a finer grid, moved 34 structures' free energies by 0.3 kJ/mol on average (0.4% of a typical barrier), and by at most 3.", "separate_reactants": {"about": "The zero of every level is the cluster alone at 1 mol/L, and the etchant together with its waters at 1 mol/L, each in the continuum. That leaves out the coming together of C₄H₁₂N⁺ and OH⁻ from a dilute bath, whose free energy is +6 kJ/mol by ωB97M-V at 1 mol/L, from three waters round each.", "cluster": {"centre": "Ge2", "centre's_charge": -0.13, "centre's_neighbours": [{"atoms": "Ge2–Si4", "group": "SiH₃, which leaves", "length_ang": 2.391, "bond_order": 0.99, "charge": 0.45}, {"atoms": "Ge2–Si1", "group": "SiH₃", "length_ang": 2.391, "bond_order": 0.99, "charge": 0.45, "angle_from_the_leaving_atom": 110}, {"atoms": "Ge2–Si3", "group": "SiH₃", "length_ang": 2.391, "bond_order": 0.99, "charge": 0.45, "angle_from_the_leaving_atom": 110}, {"atoms": "Ge2–H8", "group": "H", "length_ang": 1.547, "bond_order": 0.97, "charge": -0.05, "angle_from_the_leaving_atom": 108}], "highest_filled_eV": -9.609, "lowest_empty_eV": 1.008}, "etchant_with_its_waters": {"molecules": "C₄H₁₂N⁺ + OH⁻ + 3 H₂O", "highest_filled_eV": -9.823}}, "mechanism": "direct: no adduct of the new group was found to lie on the path", "lowest_path_found": [{"point": "the reactants' complex", "molecules": "C₄H₁₂N⁺ + GeSi₃H₁₀ + OH⁻ + 3 H₂O", "free_energy_at_25_C_kJ_per_mol": {"ωB97M-V": 27.4, "PBE0-D3(BJ)": 28.8, "r²SCAN-D4": 29.8, "LC-ωPBE-D3(BJ)": 25.7, "ωB97M-V in C-PCM": 39.1}, "energy_without_thermal_terms_by_ωB97M-V_kJ_per_mol": -29.9, "centre": "Ge2", "centre's_charge": -0.13, "centre's_neighbours": [{"atoms": "Ge2–Si4", "group": "SiH₃, which leaves", "length_ang": 2.391, "bond_order": 0.99, "charge": 0.44}, {"atoms": "Ge2–Si1", "group": "SiH₃", "length_ang": 2.39, "bond_order": 0.99, "charge": 0.45, "angle_from_the_leaving_atom": 111}, {"atoms": "Ge2–Si3", "group": "SiH₃", "length_ang": 2.39, "bond_order": 0.99, "charge": 0.44, "angle_from_the_leaving_atom": 110}, {"atoms": "Ge2–H17", "group": "H", "length_ang": 1.539, "bond_order": 0.96, "charge": -0.06, "angle_from_the_leaving_atom": 108}]}, {"point": "saddle 1", "what": "Between the two ends of its descents, Ge2–O12 forms, Ge2–Si4 breaks and H40 moves from O12 to O5.", "unstable_mode_per_cm": "61i", "that_mode_mostly_changes": ["O12–H40"], "free_energy_at_25_C_kJ_per_mol": {"ωB97M-V": 108.5, "PBE0-D3(BJ)": 111.0, "r²SCAN-D4": 119.3, "LC-ωPBE-D3(BJ)": 119.9, "ωB97M-V in C-PCM": 113.9}, "energy_without_thermal_terms_by_ωB97M-V_kJ_per_mol": 58.1, "centre": "Ge2", "centre's_charge": 0.35, "centre's_neighbours": [{"atoms": "Ge2–Si4", "group": "SiH₃, which leaves", "length_ang": 3.02, "bond_order": 0.4, "charge": -0.14}, {"atoms": "Ge2–Si1", "group": "SiH₃", "length_ang": 2.38, "bond_order": 0.97, "charge": 0.41, "angle_from_the_leaving_atom": 79}, {"atoms": "Ge2–Si3", "group": "SiH₃", "length_ang": 2.385, "bond_order": 0.97, "charge": 0.4, "angle_from_the_leaving_atom": 79}, {"atoms": "Ge2–O12", "group": "OH", "length_ang": 1.958, "bond_order": 0.5, "charge": -0.98, "hydrogen_bonds_accepted": 0, "angle_from_the_leaving_atom": 178}, {"atoms": "Ge2–H17", "group": "H", "length_ang": 1.537, "bond_order": 0.92, "charge": -0.1, "angle_from_the_leaving_atom": 87}], "other_changing_bonds": [{"atoms": "O12–H40", "length_ang": 4.47, "bond_order": 0}]}, {"point": "intermediate 1", "what": "an intermediate with the bond broken and a new group on the centre", "molecules": "C₄H₁₂N⁺ + GeSi₂H₈O + SiH₃⁻ + 3 H₂O", "free_energy_at_25_C_kJ_per_mol": {"ωB97M-V": 107.3, "PBE0-D3(BJ)": 111.1, "r²SCAN-D4": 114.0, "LC-ωPBE-D3(BJ)": 122.7, "ωB97M-V in C-PCM": 103.2}, "energy_without_thermal_terms_by_ωB97M-V_kJ_per_mol": 46.2, "centre": "Ge2", "centre's_charge": 0.45, "centre's_neighbours": [{"atoms": "Ge2–Si4", "group": "SiH₃, which leaves", "length_ang": 4.211, "bond_order": 0, "charge": -0.27}, {"atoms": "Ge2–Si1", "group": "SiH₃", "length_ang": 2.396, "bond_order": 0.98, "charge": 0.42, "angle_from_the_leaving_atom": 139}, {"atoms": "Ge2–Si3", "group": "SiH₃", "length_ang": 2.399, "bond_order": 0.97, "charge": 0.41, "angle_from_the_leaving_atom": 65}, {"atoms": "Ge2–O5", "group": "OH", "length_ang": 1.843, "bond_order": 0.72, "charge": -0.82, "hydrogen_bonds_accepted": 2, "angle_from_the_leaving_atom": 48}, {"atoms": "Ge2–H17", "group": "H", "length_ang": 1.549, "bond_order": 0.93, "charge": -0.09, "angle_from_the_leaving_atom": 107}]}, {"point": "saddle 2", "what": "Between the two ends of its descents, H40 moves from O11 to Si4.", "unstable_mode_per_cm": "1218i", "that_mode_mostly_changes": ["O11–H40", "Si4–H40"], "free_energy_at_25_C_kJ_per_mol": {"ωB97M-V": 119.3, "PBE0-D3(BJ)": 115.9, "r²SCAN-D4": 109.9, "LC-ωPBE-D3(BJ)": 127.9, "ωB97M-V in C-PCM": 115.2}, "energy_without_thermal_terms_by_ωB97M-V_kJ_per_mol": 69.5, "centre": "Ge2", "centre's_charge": 0.46, "centre's_neighbours": [{"atoms": "Ge2–Si4", "group": "SiH₃, which leaves", "length_ang": 4.132, "bond_order": 0, "charge": 0.03}, {"atoms": "Ge2–Si1", "group": "SiH₃", "length_ang": 2.399, "bond_order": 0.97, "charge": 0.4, "angle_from_the_leaving_atom": 139}, {"atoms": "Ge2–Si3", "group": "SiH₃", "length_ang": 2.404, "bond_order": 0.96, "charge": 0.39, "angle_from_the_leaving_atom": 68}, {"atoms": "Ge2–O11", "group": "OH", "length_ang": 1.81, "bond_order": 0.8, "charge": -0.89, "hydrogen_bonds_accepted": 2, "angle_from_the_leaving_atom": 44}, {"atoms": "Ge2–H17", "group": "H", "length_ang": 1.555, "bond_order": 0.92, "charge": -0.1, "angle_from_the_leaving_atom": 109}], "other_changing_bonds": [{"atoms": "Si4–H40", "length_ang": 1.813, "bond_order": 0.59}, {"atoms": "O11–H40", "length_ang": 1.274, "bond_order": 0.36}]}, {"point": "the products' complex", "molecules": "C₄H₁₂N⁺ + GeSi₂H₇O⁻ + SiH₄ + 3 H₂O", "free_energy_at_25_C_kJ_per_mol": {"ωB97M-V": 29.4, "PBE0-D3(BJ)": 43.2, "r²SCAN-D4": 33.5, "LC-ωPBE-D3(BJ)": 36.7, "ωB97M-V in C-PCM": 33.6}, "energy_without_thermal_terms_by_ωB97M-V_kJ_per_mol": -19.5, "centre": "Ge2", "centre's_charge": 0.49, "centre's_neighbours": [{"atoms": "Ge2–Si4", "group": "SiH₄, which leaves", "length_ang": 4.465, "bond_order": 0, "charge": 0.57}, {"atoms": "Ge2–Si1", "group": "SiH₃", "length_ang": 2.406, "bond_order": 0.96, "charge": 0.38}, {"atoms": "Ge2–Si3", "group": "SiH₃", "length_ang": 2.411, "bond_order": 0.95, "charge": 0.38}, {"atoms": "Ge2–O5", "group": "O", "length_ang": 1.782, "bond_order": 0.88, "charge": -0.96, "hydrogen_bonds_accepted": 3}, {"atoms": "Ge2–H17", "group": "H", "length_ang": 1.558, "bond_order": 0.91, "charge": -0.12}]}], "barrier": {"at_25_C_kJ_per_mol": {"ωB97M-V": 119.3, "PBE0-D3(BJ)": 115.9, "r²SCAN-D4": 119.3, "LC-ωPBE-D3(BJ)": 127.9, "ωB97M-V in C-PCM": 115.2}, "range_over_the_methods_kJ_per_mol": 12.7, "that_range_as_percent_of_ωB97M-V's_barrier": 11, "by_ωB97M-V_it_runs": "from the separate reactants to saddle 2", "its_parts_by_ωB97M-V_kJ_per_mol": {"energy_in_a_vacuum": 35.1, "the_continuum": 34.3, "zero_point_energy": -5.1, "thermal_enthalpy": 0.3, "minus_T_times_entropy": 54.7}, "the_same_rise_by_the_structures'_B3LYP-D4_kJ_per_mol": 122.5}, "rates": [{"celsius": 25, "barrier_by_ωB97M-V_kJ_per_mol": 119.3, "log10_of_the_rate_per_second_with_1_mol_per_L_of_etchant_with_its_parts_together": {"ωB97M-V": -8.1, "PBE0-D3(BJ)": -7.5, "r²SCAN-D4": -8.1, "LC-ωPBE-D3(BJ)": -9.6, "ωB97M-V in C-PCM": -7.4}}, {"celsius": 80, "barrier_by_ωB97M-V_kJ_per_mol": 129.6, "log10_of_the_rate_per_second_with_1_mol_per_L_of_etchant_with_its_parts_together": {"ωB97M-V": -6.3, "PBE0-D3(BJ)": -5.8, "r²SCAN-D4": -6.0, "LC-ωPBE-D3(BJ)": -7.6, "ωB97M-V in C-PCM": -5.7}}], "another_path": {"mechanism": "associative: the centre takes a new group, and the bond breaks afterwards", "points": ["the reactants' complex", {"point": "saddle 3", "what": "Between the two ends of its descents, Ge2–O5 forms.", "unstable_mode_per_cm": "10i", "that_mode_mostly_changes": ["Ge2–O5", "Ge2–Si4"], "free_energy_at_25_C_kJ_per_mol": {"ωB97M-V": 111.6, "PBE0-D3(BJ)": 113.4, "ωB97M-V in C-PCM": 120.8}, "energy_without_thermal_terms_by_ωB97M-V_kJ_per_mol": 56.4, "centre": "Ge2", "centre's_charge": 0.18, "centre's_neighbours": [{"atoms": "Ge2–Si4", "group": "SiH₃, which leaves", "length_ang": 2.618, "bond_order": 0.73, "charge": 0.14}, {"atoms": "Ge2–Si1", "group": "SiH₃", "length_ang": 2.387, "bond_order": 0.97, "charge": 0.42, "angle_from_the_leaving_atom": 90}, {"atoms": "Ge2–Si3", "group": "SiH₃", "length_ang": 2.384, "bond_order": 0.97, "charge": 0.41, "angle_from_the_leaving_atom": 90}, {"atoms": "Ge2–O5", "group": "OH", "length_ang": 2.142, "bond_order": 0.31, "charge": -1.07, "hydrogen_bonds_accepted": 0, "angle_from_the_leaving_atom": 177}, {"atoms": "Ge2–H17", "group": "H", "length_ang": 1.548, "bond_order": 0.9, "charge": -0.11, "angle_from_the_leaving_atom": 90}]}, {"point": "intermediate 2", "what": "an adduct", "molecules": "GeSi₃H₁₁O⁻ + C₄H₁₂N⁺ + 3 H₂O", "free_energy_at_25_C_kJ_per_mol": {"ωB97M-V": 104.4, "PBE0-D3(BJ)": 106.1, "r²SCAN-D4": 112.0, "LC-ωPBE-D3(BJ)": 116.7, "ωB97M-V in C-PCM": 117.3}, "energy_without_thermal_terms_by_ωB97M-V_kJ_per_mol": 49.4, "centre": "Ge2", "centre's_charge": 0.21, "centre's_neighbours": [{"atoms": "Ge2–Si4", "group": "SiH₃, which leaves", "length_ang": 2.675, "bond_order": 0.68, "charge": 0.1}, {"atoms": "Ge2–Si1", "group": "SiH₃", "length_ang": 2.386, "bond_order": 0.97, "charge": 0.41, "angle_from_the_leaving_atom": 89}, {"atoms": "Ge2–Si3", "group": "SiH₃", "length_ang": 2.385, "bond_order": 0.97, "charge": 0.4, "angle_from_the_leaving_atom": 88}, {"atoms": "Ge2–O5", "group": "OH", "length_ang": 2.097, "bond_order": 0.35, "charge": -1.05, "hydrogen_bonds_accepted": 0, "angle_from_the_leaving_atom": 176}, {"atoms": "Ge2–H17", "group": "H", "length_ang": 1.548, "bond_order": 0.9, "charge": -0.11, "angle_from_the_leaving_atom": 89}], "imaginary_modes_counted_as_real_per_cm": ["52i"]}, {"point": "saddle 4", "what": "Between the two ends of its descents, Ge2–Si4 breaks.", "unstable_mode_per_cm": "70i", "that_mode_mostly_changes": ["Ge2–Si4"], "free_energy_at_25_C_kJ_per_mol": {"ωB97M-V": 109.2, "PBE0-D3(BJ)": 111.7, "r²SCAN-D4": 119.0, "LC-ωPBE-D3(BJ)": 119.9, "ωB97M-V in C-PCM": 116.4}, "energy_without_thermal_terms_by_ωB97M-V_kJ_per_mol": 53.8, "centre": "Ge2", "centre's_charge": 0.35, "centre's_neighbours": [{"atoms": "Ge2–Si4", "group": "SiH₃, which leaves", "length_ang": 3.055, "bond_order": 0.37, "charge": -0.16}, {"atoms": "Ge2–Si1", "group": "SiH₃", "length_ang": 2.379, "bond_order": 0.97, "charge": 0.4, "angle_from_the_leaving_atom": 79}, {"atoms": "Ge2–Si3", "group": "SiH₃", "length_ang": 2.378, "bond_order": 0.98, "charge": 0.42, "angle_from_the_leaving_atom": 79}, {"atoms": "Ge2–O5", "group": "OH", "length_ang": 1.952, "bond_order": 0.52, "charge": -0.97, "hydrogen_bonds_accepted": 0, "angle_from_the_leaving_atom": 177}, {"atoms": "Ge2–H17", "group": "H", "length_ang": 1.536, "bond_order": 0.92, "charge": -0.1, "angle_from_the_leaving_atom": 84}]}, "intermediate 1", "saddle 2", "the products' complex"], "barrier_at_25_C_kJ_per_mol": {"ωB97M-V": 119.3, "PBE0-D3(BJ)": 115.9, "LC-ωPBE-D3(BJ)": 127.9, "ωB97M-V in C-PCM": 120.8}}, "net_reaction": {"about": "That bond's reaction with the neutral reagent, between separate molecules in the continuum with no explicit water, each at 1 mol/L but for water, which is pure. Against eight measured equilibria, ωB97M-V's net reactions are 28 kJ/mol (109%) too favourable for the four in which HF replaces a borate's OH, and 6 (47%) off on average for the rest.", "smiles": "O + [SiH3][GeH]([SiH3])[SiH3] >> [OH][GeH]([SiH3])[SiH3] + [SiH4]", "free_energy_at_25_C_kJ_per_mol": {"ωB97M-V": 6.5, "PBE0-D3(BJ)": 21.6, "r²SCAN-D4": 10.5, "LC-ωPBE-D3(BJ)": 16.8, "CCSD(T)": 15.1, "ωB97M-V in C-PCM": 6.5}, "energy_without_thermal_terms_by_ωB97M-V_kJ_per_mol": 24.3}, "starts_in_the_search": 8976, "doubts": ["Some of these results are doubtful; see the notes after them."], "series": ["Ge–SiH₃, with H or SiH₃ on the centre, in which what changes is the number of SiH₃ groups on the centre", "GeH–SiH₃, with SiH₃ or GeH₃ on the centre, in which what changes is the number of GeH₃ groups on the centre", "MH with three M′H₃ groups, one of which leaves, in which what changes is the elements M and M′", "GeH(SiH₃)₂–SiH₃ with each etchant"], "structures_ang": {"the separate cluster": ["Si 1.517 1.681 0.146", "Ge -0.335 0.299 -0.470", "Si 0.434 -1.801 -1.315", "Si -1.781 -0.033 1.405", "H 1.044 3.000 0.644", "H 2.298 1.022 1.225", "H 2.415 1.908 -1.017", "H -1.134 1.016 -1.584", "H 1.203 -2.516 -0.263", "H -0.711 -2.656 -1.726", "H 1.320 -1.600 -2.492", "H -2.950 -0.870 1.029", "H -2.279 1.270 1.921", "H -1.041 -0.719 2.496"], "the reactants' complex": ["Si -1.761 -3.715 0.227", "Ge 0.248 -2.429 0.370", "Si 1.390 -2.901 2.415", "Si 1.674 -2.882 -1.495", "O -2.225 0.493 2.173", "C 0.335 0.959 -2.326", "N 0.901 1.935 -1.339", "C 1.369 3.162 -2.060", "C -0.160 2.311 -0.347", "C 2.058 1.307 -0.620", "O -2.774 3.030 1.929", "O -2.943 -0.156 -0.261", "O 0.286 0.668 2.891", "H -2.692 -3.361 1.330", "H -1.436 -5.162 0.335", "H -2.449 -3.487 -1.071", "H -0.119 -0.934 0.341", "H 2.549 -1.988 2.595", "H 0.481 -2.754 3.581", "H 1.896 -4.299 2.391", "H 2.053 -4.320 -1.511", "H 0.985 -2.563 -2.773", "H 2.916 -2.069 -1.416", "H -2.765 0.051 2.843", "H -0.495 1.442 -2.855", "H 1.127 0.675 -3.029", "H -0.023 0.081 -1.778", "H 2.140 2.869 -2.783", "H 1.782 3.862 -1.324", "H 0.511 3.611 -2.576", "H 0.266 3.025 0.366", "H -0.998 2.765 -0.890", "H -0.489 1.404 0.170", "H 1.699 0.412 -0.101", "H 2.456 2.033 0.098", "H 2.821 1.038 -1.360", "H -2.590 2.035 2.037", "H -3.342 3.093 1.148", "H -2.661 0.065 0.690", "H -2.113 -0.355 -0.716", "H 0.781 0.468 2.084", "H -0.689 0.576 2.618"], "saddle 1": ["Si 3.635 0.746 -1.996", "Ge 1.555 1.442 -1.072", "Si 1.574 2.903 0.813", "Si 2.561 -0.411 1.089", "O 0.448 -2.303 -0.994", "C -2.743 -0.524 -0.446", "N -2.623 0.386 0.740", "C -2.452 1.798 0.268", "C -3.863 0.285 1.576", "C -1.434 -0.018 1.558", "O -0.970 -3.650 1.014", "O 0.857 2.615 -2.476", "O 2.659 -3.628 -2.111", "H 3.585 -0.687 -2.393", "H 4.731 0.919 -1.007", "H 4.009 1.525 -3.215", "H 0.361 0.484 -1.209", "H 0.964 4.226 0.486", "H 2.977 3.154 1.237", "H 0.827 2.345 1.969", "H 3.364 -1.666 0.795", "H 1.644 -0.947 2.173", "H 3.565 0.327 1.950", "H -0.174 -2.023 -1.685", "H -2.861 -1.552 -0.085", "H -1.829 -0.434 -1.044", "H -3.618 -0.219 -1.032", "H -1.554 1.849 -0.357", "H -2.345 2.448 1.145", "H -3.338 2.081 -0.312", "H -3.972 -0.752 1.913", "H -3.758 0.958 2.435", "H -4.722 0.581 0.962", "H -1.579 -1.049 1.897", "H -0.539 0.053 0.931", "H -1.354 0.662 2.415", "H -0.461 -3.182 0.314", "H -0.599 -4.545 1.026", "H 1.464 3.353 -2.638", "H 0.814 -1.465 -0.650", "H 3.312 -2.926 -2.252", "H 1.883 -3.160 -1.730"], "intermediate 1": ["Si 3.295 -0.363 -1.259", "Ge 2.513 -0.702 0.981", "Si 2.255 1.281 2.306", "Si -1.077 -0.466 3.169", "O 0.890 -1.556 0.800", "C -0.380 1.566 -1.136", "N -1.808 1.827 -0.766", "C -2.544 0.524 -0.672", "C -2.448 2.691 -1.810", "C -1.859 2.524 0.560", "O -0.167 -2.037 -1.639", "O 1.341 -4.312 0.718", "O 1.320 -4.272 -2.135", "H 3.361 -1.659 -1.981", "H 2.388 0.554 -1.994", "H 4.655 0.235 -1.215", "H 3.433 -1.710 1.714", "H 1.181 2.154 1.777", "H 3.545 2.024 2.226", "H 1.994 0.961 3.731", "H -0.862 -1.054 4.561", "H -2.584 -0.702 3.092", "H -1.133 0.999 3.585", "H 0.240 -1.228 1.514", "H 0.056 0.905 -0.381", "H -0.357 1.085 -2.121", "H 0.155 2.522 -1.164", "H -3.588 0.734 -0.409", "H -2.068 -0.087 0.104", "H -2.486 0.021 -1.644", "H -3.488 2.879 -1.517", "H -2.409 2.164 -2.770", "H -1.891 3.634 -1.869", "H -1.323 3.476 0.473", "H -1.379 1.883 1.308", "H -2.910 2.697 0.822", "H -0.074 -1.245 -2.188", "H 0.186 -1.783 -0.746", "H 1.155 -3.352 0.829", "H 1.368 -4.424 -0.256", "H 0.769 -3.452 -2.069", "H 0.736 -4.936 -2.531"], "saddle 2": ["Si -1.862 -1.042 -2.822", "Ge 0.507 -0.994 -2.449", "Si 1.317 -2.856 -1.163", "Si 3.165 0.208 0.477", "O -0.990 2.264 -0.972", "C -1.498 -0.563 1.229", "N -0.967 -0.194 2.580", "C -0.397 1.192 2.528", "C 0.106 -1.163 2.974", "C -2.077 -0.241 3.586", "O 0.936 0.561 -1.628", "O 1.868 2.307 -3.413", "O -0.773 3.289 -3.573", "H -2.281 0.114 -3.658", "H -2.605 -0.987 -1.537", "H -2.239 -2.296 -3.529", "H 1.225 -1.005 -3.829", "H 0.785 -2.837 0.222", "H 2.802 -2.884 -1.107", "H 0.860 -4.112 -1.819", "H 3.141 -1.024 1.349", "H 4.563 0.145 -0.098", "H 3.307 1.306 1.507", "H 2.197 1.789 -4.163", "H -0.680 -0.491 0.505", "H -1.884 -1.587 1.271", "H -2.299 0.138 0.966", "H -1.193 1.885 2.236", "H 0.410 1.207 1.787", "H -0.010 1.447 3.522", "H -0.331 -2.168 3.012", "H 0.903 -1.124 2.224", "H 0.492 -0.875 3.959", "H -1.669 0.025 4.568", "H -2.850 0.477 3.286", "H -2.486 -1.258 3.605", "H 1.558 1.625 -2.745", "H -0.288 1.572 -1.164", "H -1.006 2.969 -2.674", "H 1.837 0.407 -0.741", "H 0.162 3.002 -3.663", "H -1.755 1.771 -0.645"], "the products' complex": ["Si -2.358 -1.823 1.200", "Ge -1.462 -1.455 -1.003", "Si 0.432 -2.892 -1.400", "Si -5.275 0.824 -0.548", "O -1.027 0.261 -1.202", "C 3.330 -0.228 0.030", "N 2.762 0.462 1.234", "C 1.515 -0.247 1.671", "C 2.430 1.882 0.886", "C 3.768 0.438 2.344", "O -2.572 1.623 -2.831", "O -1.285 1.778 0.904", "O 1.020 0.906 -2.696", "H -2.833 -3.227 1.342", "H -3.504 -0.921 1.492", "H -1.317 -1.589 2.237", "H -2.554 -1.829 -2.050", "H 1.242 -2.396 -2.547", "H -0.025 -4.274 -1.719", "H 1.324 -2.971 -0.213", "H -5.997 1.634 -1.562", "H -4.672 -0.362 -1.196", "H -6.235 0.383 0.494", "H -4.219 1.651 0.082", "H 3.556 -1.266 0.298", "H 4.243 0.298 -0.273", "H 2.586 -0.193 -0.773", "H 0.792 -0.208 0.852", "H 1.769 -1.286 1.910", "H 1.115 0.264 2.554", "H 3.350 2.387 0.570", "H 2.012 2.368 1.776", "H 1.695 1.878 0.073", "H 3.997 -0.607 2.583", "H 4.671 0.961 2.006", "H 3.336 0.944 3.215", "H -1.999 1.832 -3.582", "H -1.989 1.080 -2.209", "H -2.220 2.026 0.910", "H -1.189 1.178 0.091", "H 1.540 0.102 -2.839", "H 0.246 0.614 -2.111"], "saddle 3": ["Si 3.208 -2.268 1.298", "Ge 2.030 -0.397 0.399", "Si 3.160 1.219 -0.942", "Si 1.474 -1.793 -1.745", "O 2.394 0.829 2.117", "C -2.736 3.165 -1.067", "N -1.743 2.183 -0.523", "C -1.274 1.283 -1.626", "C -0.573 2.923 0.053", "C -2.388 1.360 0.552", "O -1.256 -1.904 2.080", "O -2.238 -2.209 -0.495", "O -0.073 -4.329 2.692", "H 4.492 -2.429 0.560", "H 3.531 -2.170 2.749", "H 2.433 -3.526 1.098", "H 0.520 -0.248 0.699", "H 2.183 1.902 -1.835", "H 4.134 0.510 -1.819", "H 3.902 2.275 -0.200", "H 2.545 -2.726 -2.243", "H 1.099 -1.024 -2.984", "H 0.297 -2.722 -1.570", "H 1.944 0.417 2.871", "H -2.246 3.760 -1.847", "H -3.582 2.608 -1.486", "H -3.072 3.811 -0.247", "H -2.142 0.751 -2.033", "H -0.553 0.573 -1.209", "H -0.801 1.898 -2.400", "H -0.939 3.593 0.840", "H -0.095 3.498 -0.749", "H 0.129 2.193 0.470", "H -2.718 2.032 1.353", "H -3.243 0.830 0.118", "H -1.648 0.645 0.930", "H -0.551 -1.250 1.947", "H -1.643 -2.016 1.179", "H -2.786 -3.003 -0.595", "H -1.428 -2.409 -0.998", "H -0.474 -3.455 2.464", "H 0.725 -4.378 2.145"], "intermediate 2": ["Si 2.142 -1.912 3.257", "Ge 1.542 -1.003 1.134", "Si 3.214 -0.003 -0.242", "Si 1.235 1.377 2.317", "O 1.721 -2.812 0.089", "C -1.405 0.820 -3.932", "N -0.882 0.181 -2.681", "C -0.664 1.234 -1.637", "C -1.875 -0.824 -2.179", "C 0.414 -0.512 -2.978", "O -1.698 -0.425 3.944", "O -2.592 -0.014 1.360", "O -2.381 2.750 1.256", "H 2.632 -3.319 3.221", "H 3.212 -1.079 3.874", "H 0.971 -1.878 4.178", "H 0.043 -0.960 0.751", "H 2.686 1.232 -0.883", "H 4.353 0.401 0.627", "H 3.755 -0.872 -1.325", "H 2.468 2.134 2.744", "H 0.505 2.404 1.485", "H 0.423 1.390 3.595", "H 1.074 -3.438 0.450", "H -2.353 1.318 -3.697", "H -1.559 0.039 -4.685", "H -0.666 1.550 -4.283", "H -0.295 0.750 -0.727", "H -1.620 1.733 -1.440", "H 0.074 1.951 -2.014", "H -1.465 -1.294 -1.278", "H -2.811 -0.303 -1.947", "H -2.036 -1.574 -2.962", "H 0.238 -1.258 -3.761", "H 1.140 0.236 -3.317", "H 0.763 -1.001 -2.062", "H -1.301 -1.301 4.073", "H -0.939 0.186 3.978", "H -2.287 -0.218 2.276", "H -1.879 -0.346 0.792", "H -1.425 2.894 1.348", "H -2.473 1.768 1.281"], "saddle 4": ["Si 1.476 -1.227 3.366", "Ge 1.510 -0.910 1.009", "Si 3.423 0.045 -0.034", "Si 1.356 1.976 1.998", "O 1.709 -2.727 0.323", "C -1.329 1.446 -3.876", "N -0.843 0.777 -2.626", "C -0.327 1.812 -1.673", "C -1.975 0.029 -1.987", "C 0.258 -0.182 -2.967", "O -2.156 -2.094 1.388", "O -1.999 0.663 1.676", "O -2.004 -3.141 3.946", "H 1.663 -2.659 3.750", "H 2.566 -0.452 4.015", "H 0.178 -0.787 3.943", "H 0.156 -0.598 0.356", "H 4.393 0.504 0.994", "H 4.126 -0.937 -0.909", "H 3.047 1.207 -0.880", "H 0.436 2.477 3.100", "H 2.682 2.416 2.585", "H 1.150 3.092 0.990", "H 0.938 -3.256 0.582", "H -2.129 2.145 -3.609", "H -1.705 0.676 -4.560", "H -0.488 1.983 -4.331", "H 0.032 1.308 -0.770", "H -1.146 2.498 -1.426", "H 0.494 2.353 -2.158", "H -2.344 -0.719 -2.700", "H -1.602 -0.458 -1.079", "H -2.768 0.744 -1.738", "H 0.589 -0.673 -2.046", "H -0.132 -0.922 -3.676", "H 1.083 0.382 -3.417", "H -2.102 -1.111 1.465", "H -1.361 -2.338 0.890", "H -2.248 1.073 0.833", "H -1.038 0.817 1.740", "H -1.534 -2.480 4.475", "H -2.035 -2.753 3.038"]}, "notes_on_the_results": {"doubts": ["For saddle 3: the surface is so flat that the vibrations don't confirm it as a saddle."]}, "run_times": ["search by a learned potential (OrbMol-v2) plus a model of solvation (42 atoms): 1,255 s on 32 vCPUs (AMD EPYC).", "convergence of saddles, with the descents to their ends, by B3LYP-D4 in C-PCM water, in PySCF, 4 runs (42 atoms): 1,782 to 7,033 s each on 16 vCPUs (AMD EPYC).", "relaxation of the lowest candidates by B3LYP-D4 in C-PCM water, in PySCF, 5 runs (42 atoms): 236 to 1,248 s each on 16 vCPUs (AMD EPYC, Intel Xeon).", "vibrations by B3LYP-D4 in C-PCM water, in PySCF, 16 runs (42 atoms): 758 to 1,405 s each on 32 vCPUs (AMD EPYC, Intel Xeon).", "def2-TZVPD single points in PySCF, in four functionals in SMD water, and in ωB97M-V also in C-PCM and a vacuum, 9 runs (42 atoms): 1,517 to 2,609 s each on 8 vCPUs (AMD EPYC, Intel Xeon).", "search by a learned potential (OrbMol-v2) plus a model of solvation, 3 runs (12 to 28 atoms): 15 to 2,044 s each on 16 vCPUs (AMD EPYC).", "relaxation of the lowest candidates by B3LYP-D4 in C-PCM water, in PySCF, 4 runs (3 to 14 atoms): 15 to 48 s each on 4 vCPUs (AMD EPYC).", "vibrations by B3LYP-D4 in C-PCM water, in PySCF, 2 runs (14 to 28 atoms): 105 to 659 s each on 16 vCPUs (AMD EPYC).", "relaxation of the lowest candidates by B3LYP-D4 in C-PCM water, in PySCF (28 atoms): 419 s on 8 vCPUs (AMD EPYC).", "search by a learned potential (OrbMol-v2) plus a model of solvation, 2 runs (3 to 5 atoms): 10 to 16 s each on 4 vCPUs (AMD EPYC).", "vibrations by B3LYP-D4 in C-PCM water, in PySCF, 3 runs (3 to 12 atoms): 7 to 249 s each on 4 vCPUs (AMD EPYC).", "def2-TZVPD single points in PySCF, in four functionals in SMD water, and in ωB97M-V also in C-PCM and a vacuum, 5 runs (3 to 28 atoms): 18 to 758 s each on 4 vCPUs (AMD EPYC)."]}